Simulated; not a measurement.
{"capacitor": "A film of polar (Pca2₁) Hf₀.₅Zr₀.₅O₂ (001), 10 cation planes thick, at the polar bulk's lattice, between Ta-ended TaN(111) electrodes", "model": "It's a periodic stack at 0 K, which starts as one domain with abrupt, coherent interfaces, though the search may move their outermost anions. One slab of the electrode joins the film's top to the next image's bottom, which shorts the capacitor. The cell's area is 79.2 Å², each plane has 6 of the film's cations, and the electrodes are strained onto it. The alloy is one ordered arrangement, with the same composition in every layer, so its gap can differ from a random alloy's. Unless a change is named, the film starts stoichiometric, with each face ending in half of a plane of O, one for each outermost cation. Polarisation is counted from the cubic fluorite's, with every O kept between its two planes of cations.", "method": "Plane-wave PAW DFT in VASP 6.6.1 at 520 eV, with 2 irreducible k-points, Gaussian smearing of 0.15 eV and no spin. For each face the learned potential PET-MAD proposed structures, from a basin-hopping search of the registry and the outermost atoms' places, at one orientation of the electrode. Where it found several low ones, they were ranked by three DFT steps each, in a film of 6 cation planes whose middle was held as in the bulk. The whole stack's atoms and its third cell vector were then relaxed in r²SCAN+rVV10, with PET-MAD proposing the steps. Every other method is a single point on that structure. A barrier is the distance from the Fermi level to the film's band edge, extrapolated to its outermost cations along the straight line of the electrostatic potential at its middle's atoms, whose slope is the field. In a polar (001) fluorite that line is fitted with a tail from each face, which falls to 31% a plane, so its field is the one that the middle would have without the faces' distortions. r²SCAN+rVV10's edges are those of a crystal that repeats the film's middle, on a Γ-centred mesh and without spin–orbit coupling. Each other method's edges are those, moved by its difference from r²SCAN+rVV10 in the bulk. r²SCAN+rVV10, PBEsol, LDA and RPBE, whose gaps are too small, are each self-consistent in the whole stack, as is TASK, whose gap is wider. The values with HSE06's edges keep r²SCAN+rVV10's potential and Fermi level in the stack. The polarisation is the Berry phase of the crystal that repeats the middle, and the displacement field adds the electrons' response to the film's field, by PBEsol's optical permittivity. A layer's offset is null where it lacks a fifth or more of the bulk's anions. A contact is a pair within 1.2 times the sum of its covalent radii, and isn't a bond where anions lie between two metals.", "known_errors": "These ideal interfaces miss our marks against measured ones, which are rough, oxidised and full of defects. Our 52 barriers with HSE06's edges are a mean of 0.6 eV (28%) off, counting three that we couldn't calculate as wholly wrong, and their changes between electrodes 0.47 eV (94%), with 71% of signs right. In GaN the Fermi level always came out too near the valence band, by up to 1.2 eV. In our own tests, HSE06 in the whole stack differed from its edges alone by a mean of 0.15 eV, and by up to 0.7 (25%). An electrode twice as thick moved two stacks' barriers by up to 0.07 eV (3%), and Quantum ESPRESSO matched VASP's PBEsol barriers to a mean of 0.01 eV (under 1%). The barriers' changes on switching also miss our mark. Eight are a mean of 0.7 eV (130%) from measured ones, which is worse than guessing no change. SrRuO₃'s screening length on BaTiO₃ is 2.1 and 3.4 times two measured ones. An electrode twice as thick moved two stacks' changes by 0.05 eV (14 and 10%). Faces of nearly the same energy can have very different barriers, and the search can miss a lower one. Between HfO₂, Hf₀.₅Zr₀.₅O₂ and ZrO₂ on one electrode, beyond the usual shift between those films, 30% of the barriers differed by over 0.25 eV (14% of their mean), and the worst by 2.5 eV, which can reverse the change on switching. So such a difference may come from the face that was found, and not from the film or electrode.", "numerical_checks": "The relaxation took 7 DFT points, and left a largest force of 0.020 eV/Å. With the faces' tails fitted, r²SCAN+rVV10's voltage across the film, as the top's barrier less the bottom's, is 0.79 V, where a plain line gives 0.70. A single point with spin ended with moments of up to 0.13 µB, on Zr, and an energy 0.025 eV a cell lower. A finer k-mesh moves PBEsol's barriers by up to 0.012 eV (0.3% of its gap), and the voltage across the film from 0.710 to 0.726 V (by 2%). Spin moves r²SCAN+rVV10's barriers by up to 0.024 eV (0.5% of its gap), and the voltage across the film from 0.791 to 0.766 V (by 3%).", "the_film's_bulk": {"lattice": "stress-free", "atoms_in_its_cell": 12, "that_cell's_r²SCAN+rVV10_edges_A": [5.245, 5.035, 5.057], "angles_deg": [90.0, 90.0, 90.0], "gaps_eV": {"r²SCAN+rVV10": 4.59, "PBEsol": 4.03, "LDA": 3.97, "RPBE": 4.14, "TASK": 5.33, "HSE06": 5.75}, "the_polar_phase's_r²SCAN+rVV10_polarisation_across_the_film_uC_per_cm2": 54.7, "its_PBEsol_optical_permittivity": 5.22}, "the_electrodes": {"crystal": "rock-salt TaN", "face": "Ta-ended TaN(111)", "r²SCAN+rVV10_bulk_a_b_c_A": [4.387, 4.387, 4.387], "principal_strains_to_fit_the_film_percent": [-2.4, -2.6], "atomic_planes": 7, "atoms_in_its_first_plane": {"Ta": 10}}, "on_switching": {"about": "The downward state is the upward one inverted. Each polarity has its own lowest interfaces, so these include any change in their bonding or registry, which a real electrode may not follow. The effective screening length is ε₀ times the barrier's change over the displacement field's, and is negative where that bonding outweighs the imperfect screening.", "either_electrode": {"electron_barrier_with_the_polarisation_pointing_away_less_towards_it_eV": {"r²SCAN+rVV10": -0.79, "PBEsol": -0.71, "LDA": -0.71, "RPBE": -0.74, "TASK": -0.89, "the_methods_agree_in_sign": "yes", "PBEsol_on_a_finer_k-mesh": -0.73, "r²SCAN+rVV10_with_spin": -0.77}, "r²SCAN+rVV10_effective_screening_length_A": -0.057}}, "polarised_upwards": {"outcome": "It stays polar, with 110% of the bulk's polarisation across its middle.", "between_the_outermost_cation_planes_A": 22.65, "barriers_at_the_bottom_and_top_eV": {"HSE06's edges on r²SCAN+rVV10's line-up": {"for_electrons": [1.46, 2.25], "for_holes": [4.31, 3.52]}, "r²SCAN+rVV10": {"for_electrons": [1.04, 1.83], "for_holes": [3.58, 2.79]}, "PBEsol": {"for_electrons": [0.85, 1.56], "for_holes": [3.2, 2.49]}, "LDA": {"for_electrons": [0.81, 1.52], "for_holes": [3.18, 2.47]}, "RPBE": {"for_electrons": [0.9, 1.64], "for_holes": [3.26, 2.52]}, "TASK": {"for_electrons": [1.29, 2.18], "for_holes": [4.06, 3.17]}, "PBEsol_on_a_finer_k-mesh": {"for_electrons": [0.84, 1.56], "for_holes": [3.21, 2.48]}, "r²SCAN+rVV10_with_spin": {"for_electrons": [1.06, 1.82], "for_holes": [3.55, 2.79]}}, "upward_field_in_the_film_MV_per_cm": {"r²SCAN+rVV10": 3.5, "PBEsol": 3.1, "LDA": 3.2, "RPBE": 3.3, "TASK": 3.9}, "r²SCAN+rVV10_in_the_middle": {"upward_polarisation_of_its_structure_at_no_field_uC_per_cm2": 60.2, "upward_displacement_field_uC_per_cm2": 61.8, "strain_across_the_film_percent": -0.2}, "r²SCAN+rVV10_cation_planes_from_the_bottom": {"height_A": [0.0, 2.49, 5.02, 7.55, 10.07, 12.6, 15.12, 17.64, 20.14, 22.65], "cations'_offset_above_their_layer's_anions_A": [null, 0.3, 0.31, 0.31, 0.32, 0.32, 0.32, 0.32, 0.32, null], "that_offset_in_the_bulk_A": [0.29, 0.29, 0.29, 0.29, 0.29, 0.29, 0.29, 0.29, 0.29, 0.29], "states_at_the_Fermi_level_per_eV_and_cation": [0.25, 0.013, 0.0012, 0.00012, 9e-06, 4.1e-06, 5e-05, 0.00073, 0.0082, 0.19], "cations'_mean_Bader_charge_e": [2.31, 2.66, 2.67, 2.67, 2.67, 2.67, 2.67, 2.67, 2.66, 2.16]}, "r²SCAN+rVV10_interfaces": {"bottom": {"outermost_cations_to_the_electrode's_first_plane_A": 2.83, "that_plane's_buckling_A": 0.09, "outermost_non-metals'_heights_beyond_those_cations_A": {"O": [1.44, 1.49, 1.51, 1.51, 1.56, 1.57]}, "contacts_from_the_film_to_the_electrode": [{"pair": "O–Ta", "per_nm2": 22.7, "shortest_and_mean_A": [2.12, 2.19]}, {"pair": "Hf–Ta", "per_nm2": 12.6, "shortest_and_mean_A": [2.94, 3.47]}, {"pair": "Zr–Ta", "per_nm2": 13.9, "shortest_and_mean_A": [2.99, 3.49]}], "Bader_charge_of_the_electrode's_nearer_half_e_per_nm2": 5.07, "outermost_non-metals'_mean_Bader_charges_e": {"O": -1.36}, "search": "PET-MAD relaxed 192 structures, and DFT tried 3. In J/m² over the chosen one they had 0.03, 0.00, 0.03 in r²SCAN+rVV10, roughly, and -0.04, 0.00, 0.06 on PET-MAD."}, "top": {"outermost_cations_to_the_electrode's_first_plane_A": 2.55, "that_plane's_buckling_A": 0.39, "outermost_non-metals'_heights_beyond_those_cations_A": {"O": [0.27, 0.29, 0.53, 0.56, 0.91, 1.02]}, "contacts_from_the_film_to_the_electrode": [{"pair": "O–Ta", "per_nm2": 10.1, "shortest_and_mean_A": [2.0, 2.13]}, {"pair": "Zr–Ta", "per_nm2": 15.1, "shortest_and_mean_A": [2.9, 3.31]}, {"pair": "Hf–Ta", "per_nm2": 15.1, "shortest_and_mean_A": [2.92, 3.36]}], "Bader_charge_of_the_electrode's_nearer_half_e_per_nm2": 1.42, "outermost_non-metals'_mean_Bader_charges_e": {"O": -1.32}, "search": "PET-MAD relaxed 192 structures, and DFT tried 4. In J/m² over the chosen one they had 0.05, 0.47, 0.44, 0.00 in r²SCAN+rVV10, roughly, and -0.09, -0.09, -0.05, 0.00 on PET-MAD."}}, "r²SCAN+rVV10_structure": {"formula": "O120Hf30Zr30Ta40N30", "cell_A": [[5.245, 0.0, 0.0], [0.005, 15.105, 0.0], [1.669, 1.368, 36.114]], "only_these_atoms_are_printed": "those from 0.7 Å inside the outermost cations' planes to 3.7 Å outside", "atoms_x_y_z_A": "Ta 0.74 9.25 -2.87; Ta 0.77 6.29 -2.86; Ta 3.40 7.75 -2.86; Ta 3.30 10.75 -2.84; Ta 3.33 4.78 -2.82; Ta 0.77 0.21 -2.82; Ta 0.76 3.23 -2.81; Ta 0.71 12.29 -2.80; Ta 3.40 1.76 -2.79; Ta 3.38 13.78 -2.78; O 4.22 9.28 -1.57; O 4.33 6.23 -1.56; O 4.18 12.15 -1.51; O 1.50 10.75 -1.51; O 1.50 4.76 -1.49; O 4.24 3.43 -1.44; Zr 2.54 12.60 -0.07; Hf 5.14 15.08 -0.03; Zr 2.51 2.49 -0.03; Hf 5.12 4.93 0.01; Zr 2.57 7.53 0.03; Hf 5.22 10.06 0.08; O 0.85 6.59 0.68; Hf 0.36 2.60 22.58; Hf 0.15 12.64 22.61; Zr 2.71 10.04 22.64; Zr 2.88 4.81 22.65; Hf 0.26 7.67 22.69; Zr 2.94 14.85 22.74; O 4.64 10.76 22.93; O 2.07 12.00 22.94; O 1.80 6.41 23.18; O 4.28 1.24 23.21; O 1.71 1.28 23.56; O 4.46 6.12 23.67; Ta 4.57 10.69 24.96; Ta 1.94 12.13 25.00; Ta 1.70 3.08 25.13; Ta 4.29 1.60 25.18; Ta 1.81 6.12 25.19; Ta 4.30 4.63 25.26; Ta 1.67 0.10 25.32; Ta 1.82 9.14 25.33; Ta 4.35 13.63 25.34; Ta 4.29 7.58 25.35"}}, "notes_on_the_results": {"doubts": ["In this stack, the bottom electrode's plane 1, counted from the film, slid over the next by 1.7 Å, out of its crystal's stacking."]}, "run_times": ["r²SCAN+rVV10 relaxation of the film's bulk crystal in VASP (12 atoms): 974 s on 32 vCPUs (AMD EPYC).", "r²SCAN+rVV10, PBEsol, LDA, RPBE, TASK band edges of the film's bulk crystal in VASP (12 atoms): 110 s on 32 vCPUs (AMD EPYC).", "HSE06 band edges of the film's bulk crystal in VASP (12 atoms): 2,856 s on 32 vCPUs (AMD EPYC).", "r²SCAN+rVV10 Berry phases and PBEsol optical permittivity of the film's bulk crystal in VASP (12 atoms): 1,084 s on 32 vCPUs (AMD EPYC).", "r²SCAN+rVV10 relaxation of an electrode's bulk crystal in VASP (8 atoms): 528 s on 16 vCPUs (AMD EPYC).", "search for an interface's structure with the learned potential PET-MAD, 2 runs (142 atoms): 635 to 644 s each on 32 vCPUs (AMD EPYC, Intel Xeon).", "first relaxation of a capacitor with the learned potential PET-MAD, 7 runs (178 to 250 atoms): 27 to 56 s each on 8 vCPUs (AMD EPYC, Intel Xeon).", "r²SCAN+rVV10 relaxation of a capacitor in VASP, with steps from PET-MAD, 7 runs (178 to 250 atoms): 2,702 to 6,847 s each on 32 vCPUs (AMD EPYC).", "r²SCAN+rVV10 single point of a capacitor in VASP, with Bader charges by critic2 (250 atoms): 2,276 s on 32 vCPUs (AMD EPYC).", "PBEsol, LDA, RPBE single points of a capacitor in VASP (250 atoms): 2,653 s on 32 vCPUs (Intel Xeon).", "PBEsol single point of a capacitor in VASP (250 atoms): 3,151 s on 32 vCPUs (AMD EPYC).", "r²SCAN+rVV10 single point of a capacitor with spin in VASP (250 atoms): 6,213 s on 32 vCPUs (AMD EPYC).", "TASK single point of a capacitor in VASP (250 atoms): 2,284 s on 32 vCPUs (Intel Xeon).", "r²SCAN+rVV10 band edges and Berry phase of a crystal that repeats the film's middle in VASP (12 atoms): 92 s on 32 vCPUs (AMD EPYC)."]}